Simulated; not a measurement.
{"formula": "Ba2SrTeO6", "space_group": "R-3", "property": "elastic stiffness", "method": {"name": "r²SCAN, from the stresses under small strains with the atoms relaxed, at 0 K", "program": "dft", "known_error": "In our tests of r²SCAN on semiconductors and insulators without moments, the bulk modulus was typically 6% from the measured one (167 crystals), and the shear modulus 4%, mostly too high (57)."}, "notes": ["The values leave out spin–orbit coupling.", "The remaining notes are on the crystal's structure and ground state.", "The gap in r²SCAN is typically 20 to 30% too narrow, by our tests."], "caution": "Some of these results are doubtful; see the notes after them.", "structure": {"cell": {"a": 6.113, "c": 14.745}, "sites": [["Ba", "6c", 0, 0, 0.2516], ["Sr", "3a", 0, 0, 0], ["Te", "3b", 0, 0, 0.5], ["O", "18f", 0.0399, 0.4721, 0.2422]], "relaxed_in": "r²SCAN", "starting_structure": "a calculated one from the Materials Project"}, "values": {"bulk_modulus_GPa": null, "shear_modulus_GPa": null, "young_modulus_GPa": null, "poisson_ratio": null, "elastically_stable": null, "elastic_constants_GPa": null, "density_g_per_cm3": 6.12}, "ground_state": {"method": "r²SCAN", "program": "dft", "energy_above_hull_meV_per_atom": 0, "magnetic_order": "none"}, "notes_on_the_results": {"notes": ["A strain of about 1% moves atoms by up to 0.17 Å, too far for the stresses to be taken as linear in it, so there are no reliable elastic constants. The crystal is very soft along that motion, or unstable. Atoms of the site O move furthest, one of them roughly along [011], under the strain ε₁ = −1% (x along a and y in the plane of a and b).", "A linear fit to the stresses all the same gives, in GPa, C₁₁ = 137, C₁₂ = 101, C₁₃ = 89.1, C₃₃ = 150, C₄₄ = 43.1, C₁₄ = −6.6, C₁₅ = 16.1 (atoms relaxed under strains of about 1%, x along a and y in the plane of a and b). Hill's mean of those gives a bulk modulus of 109 GPa and a shear modulus of 23.8 GPa. These numbers may be far off, and don't count as results."]}, "run_times": {"this_property": ["r²SCAN relaxation in a fixed cell for the elastic constants, 4 runs (10 atoms, 5×5×5 k-mesh): from 29 s (6 steps) to 55 s (12 steps) on 16 vCPUs (AMD EPYC), summing to 2.8 min."]}}